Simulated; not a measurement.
{"title": "A matched pair for the selective deposition of Ru: Ru(EtCp)₂, with butanal as the inhibitor, on Co(0001) and on SiOCH", "precursor": "Ru(EtCp)₂ [bis(ethylcyclopentadienyl)ruthenium]", "inhibitor": "butanal", "co-reactant": "H₂ [hydrogen]", "series": ["Selective deposition: Ru(EtCp)₂ [bis(ethylcyclopentadienyl)ruthenium], after butanal, on two surfaces. The first is each member in turn, and the second is methylated amorphous SiO₂ (a model of SiOCH), with 2.8 Si–CH₃ and 1.4 OH per nm²", "Selective deposition: Ru(EtCp)₂ [bis(ethylcyclopentadienyl)ruthenium], after each inhibitor, on two surfaces. The first is bare Co(0001), and the second is methylated amorphous SiO₂ (a model of SiOCH), with 2.8 Si–CH₃ and 1.4 OH per nm²"], "method": "Plane-wave PAW DFT, on periodic slabs. Learned potentials quenched any glass and proposed the poses and paths, and r²SCAN+rVV10 refined the lowest, so it gives the structures, bond lengths and charges. The other functionals' energies are single points on those structures, with hybrids only where the slab has a gap. A lower pose or path may exist, and only a few sorts of first reaction were searched. On a layer those were up to three sorts at what is left of the surface, and one attack on the inhibitor.", "known_errors": "Such calculations failed our test of whether they predict a measured selectivity. A kinetic rule, which we fixed beforehand, turned their energies into a call of growth on one surface, on the other, or with no selectivity. It was right for 22 of 50 published cases (44%), where always saying “no selectivity” is right for 25. Of the 25 selective cases it got 6 and had 3 backwards, and it called 9 of the other 25 selective. Where all the functionals agreed it was right for 19 of 38. On 24 further cases it got 11, as does that same guess. This tests the slabs, the energies and that rule together, and says nothing of any one energy's accuracy. The simpler comparisons of rates that are given here weren't tested themselves, and neither they nor the methods' agreement should be read as a forecast of whether or where a film grows. Each surface is one small, ideal patch, which is taken to stay as it is. A rate is that of the most reactive site that was found, however scarce, so a face with few such sites can seem as reactive as one with many. Steps, grain boundaries, dirt, later reactions, the precursor's decomposition in the gas and the growth of nuclei are left out, so a ratio of first steps' rates isn't a film's selectivity. This method's transition states missed our check against measurements: r²SCAN+rVV10 put 18 of 19, mostly of small molecules on silicon and metals, lower against the gas than experiments do, and was off by 0.38 eV on average (76% of their mean size, or 3.7 decades in a rate at 250 °C), and rev-vdW-DF2 by 0.30 eV (59%). A second check judged r²SCAN+rVV10's mean errors by pass marks that we fixed beforehand. Its measurements are mostly of small molecules, and its desorptions mostly of weakly bound ones, near 200 K. The 55 free-energy barriers to desorption from metals were 22% off, mostly too high, which passes, but is no better than guessing one value for all (rev-vdW-DF2 was 30% off, mostly too low, and misses). Without Au and Ag r²SCAN+rVV10's error is 32%, which would miss. The 31 on bare oxides and graphite were 18% off, which passes (rev-vdW-DF2 was 29% off, and misses). The 20 prefactors of desorption were 1.5 decades off, mostly too high, which only just passes, but is no better than guessing one value for all. The 16 free-energy barriers to a first reaction on metals were 26% off, mostly too low, which misses (rev-vdW-DF2 was 26% off, mostly too low, and misses). The 14 free-energy barriers to a layer's decomposition on metals were 51% off, mostly too high, which misses, and is no better than guessing one value for all (rev-vdW-DF2 was 50% off, and misses). The worst was four times too high, in a perfect layer that left its fragments no free site, and 3 more layers gave no value. The 10 chances that a precursor reacts at a collision were 4.2 decades off, too high in 8, which misses, and is no better than guessing one value for all (rev-vdW-DF2 was 4.0 decades off, too high in 8, and misses). About half of those references are our estimates from the dose that saturates a face, whereas the calculation is for its best site. The 12 chances that H₂ or CH₄ reacts at a collision with a metal were 1.6 decades off, too high in 12, which passes (rev-vdW-DF2 was 1.0 decades off, too high in 10, and passes). The 43 full layers' densities were 27% off, which misses. On metals the outcome was right for 42 of 43 molecules that react on heating, and 18 of 27 that leave whole, which misses. Another 5 of its slowest cases hadn't ended. No rate was checked for a precursor of Mo, Ru or Hf, on a native oxide, or for any precursor on a layer. The SiOCH slab may not be in its lowest form. ", "definitions": "Energies are electronic ones, in eV, with no zero-point term. A binding energy, a top and a reaction energy count from the surface and the molecule apart, and are negative where they lie lower. A reaction's top is its highest saddle, or what stands in for one, and its products may lie higher still. Its barrier is that top above the whole molecule's bound state, as it's given. No barrier was searched between that state and the gas or a path's start, so the desorption barrier is taken as the binding's size. A reaction's values are those of the site where its path was followed, and its product may lie lower at another. A table of the fastest reaction's rates takes each method's own fastest at each temperature. But on a layer each reaction's way in from the gas was followed too, and gives the top where it's the harder step. A layer's loss counts from the intact layer, with any co-reactant apart. It's that of one of the better-held molecules, so a weaker one may go sooner, and the last ones later. A method that has no value for it is given r²SCAN+rVV10's in the fates. Those and the uptakes are a freshly dosed layer's, before any co-reactant. A star marks what is bound to the surface, and ·H a molecule or ligand that has taken up a hydrogen.", "rates": {"about": "Rates are by transition-state theory, from each named method's energies on r²SCAN+rVV10's structures, with a value for each temperature. The spread is the range of the methods' logarithms. rev-vdW-DF2 and optB88-vdW are close kin, so their agreement shows little. Gases are ideal, with their translation, rigid rotation, symmetry number and spin. Calculated vibrations are r²SCAN+rVV10's harmonic ones, of the whole molecule and of the surface's light atoms that it engages. A small imaginary one counts as real, and any under 50 cm⁻¹ is raised to that. Estimated vibrations come from a rule of ours, which turns a gas's rigid motions into soft vibrations and is fitted to calculated ones, so their prefactors are only typical ones. On 919 calculated states, most of them outside that fit, it misses the free energy's thermal part by 12% on average (about 13-fold in a rate at 280 °C), and by far more with bulky ligands, so it's shifted to match a like calculated state where there is one. For a bulky precursor that is bonded or reacting on an insulator's layer, that shift instead comes from fits of ours to how tightly its structure is held, made on about 4,000 calculated states. With each face left out in turn, they miss those states' thermal part by 5% on average (about threefold in a rate at 250 °C). They're less sure in the most crowded states, and at a top that is no saddle. On a conductor's layer the same fits are used, and are less sure, since they were made on insulators. They're corrected there by half of their mean miss on the clean face, for that precursor or else for others. Every site is taken to cover 0.2 nm², to match the calculated one, to ignore its neighbours and to trap each molecule that strikes it while it's empty. Desorption follows from that by detailed balance. “At once” marks a constant over kT/h, about 10¹³ s⁻¹, where this theory fails and no spread is given. A reaction's rate is how fast an unreacted site is converted for good, if that were its only reaction. A product can fall back until its by-product leaves, or until a further step uses it up, which is assumed to take a second. Only the time that a site spends unreacted is counted, so a rate can exceed that step's. A layer's group that leaves as a molecule counts as lost only once it's in the gas. An H atom that splits off an arriving molecule on a metal is assumed not to return. The rate includes the wait for a molecule, so it can't exceed the collisions, and methods that all reach that limit may still differ on the barrier. Tunnelling, other conformers and a weakly bound molecule's free gliding are left out, so the spread isn't the whole error. These are single steps on an ideal face, and not rates of growth.", "celsius": [150, 250, 350], "pressures_Pa": {"precursor": 10, "inhibitor": 100, "co-reactant": 100}}, "surfaces": {"Co(0001)": {"is": "bare Co(0001)", "work_function_eV": {"r²SCAN+rVV10": 5.11}}, "SiOCH": {"is": "methylated amorphous SiO₂ (a model of SiOCH), with 2.8 Si–CH₃ and 1.4 OH per nm²", "note": "This is one patch of 1.5 nm² of one glass, whose sites differ from each other and from other patches'. It has strained small rings, and hollows about 5 Å deep. Its methyls are all on top, where a real low-k film also has them inside, and often pores.", "slab's_band_edges_from_the_vacuum_eV": {"r²SCAN+rVV10": {"highest_filled": -7.73, "lowest_empty": -1.43}, "HSE06-D3(BJ)": {"highest_filled": -8.57, "lowest_empty": -1.24}}}}, "precursor_on_the_clean_surfaces": {"Co(0001)": {"cell": "0.84 nm², 64 atoms before the gas, 3×3 k-points and 510 eV", "doubts": ["Some of these results are doubtful; see the notes after them."], "whole_molecule": {"held_by": "2 bonds between its C and the face's Co", "shortest_distances_Å": {"its C to the face's Co": 2.28}, "its_most_stretched_bond": "C–H, by 4%", "bader_charge_of_the_bound_molecule_e": -0.12, "binding_energy_eV": {"r²SCAN+rVV10": -1.3, "rev-vdW-DF2": -1.02, "optB88-vdW": -1.13, "spread": "0.28 eV (22%)"}, "vibrations": "calculated", "desorption": {"log10_prefactor_per_second_at_250_C": 17.5, "log10_rate_constant_per_second": {"r²SCAN+rVV10": [2.3, 5.3, 7.2], "rev-vdW-DF2": [5.6, 7.9, 9.5], "optB88-vdW": [4.3, 6.9, 8.6], "spread": [3.3, 2.6, 2.3]}}}, "fastest_reaction_by_r²SCAN+rVV10_at_250_C": {"equation": "Ru(EtCp)₂ → Ru(EtCp)* + EtCp*", "doubts": ["Some of these results are doubtful; see the notes after them."], "sort": "scission of its Ru–EtCp bond", "lengths_at_its_top_Å": {"Ru–C, parting": 2.29}, "vibrations": "calculated", "log10_prefactor_per_second_at_250_C": 12.4, "notes_on_the_results": {"doubts": ["One of its bonds parts where no saddle was located, so its saddle is that of another stage.", "On its path the molecule comes near its periodic image, so the values include that contact.", "Its reaction energy is that of a lower form of the product, to which no way was calculated."]}}, "other_reactions": [{"equation": "Ru(EtCp)₂ → C₁₄H₁₇Ru* + H*, by C–H scission", "doubts": ["Some of these results are doubtful; see the notes after them."], "notes_on_the_results": {"doubts": ["Its saddle is very loose, or another motion's.", "On its path the molecule comes near its periodic image, so the values include that contact."]}}], "notes_on_the_results": {"doubts": ["The bound molecule comes within 2.6 Å of its periodic image, so its energy includes that contact.", "The lowest pose, at -1.28 eV in r²SCAN+rVV10, has one of the molecule's own bonds open. It isn't taken as the bound molecule, as a reaction's path opens such a bond on its way. That can be easy, and a molecule that settles in that pose is held more firmly, and may face higher barriers, than is given."]}}, "SiOCH": {"cell": "1.45 nm², 109 atoms before the gas, 1×1 k-points and 540 eV", "whole_molecule": {"held_by": "no bond or hydrogen bond, going by distances", "shortest_distances_Å": {"its C to the face's H": 2.1}, "bader_charge_of_the_bound_molecule_e": 0.03, "binding_energy_eV": {"r²SCAN+rVV10": -0.84, "rev-vdW-DF2": -0.77, "optB88-vdW": -1.1, "HSE06-D3(BJ)": -0.97, "ωB97M-V": -0.9, "spread": "0.33 eV (39%)"}, "vibrations": "calculated", "desorption": {"log10_prefactor_per_second_at_250_C": 17.3, "log10_rate_constant_per_second": {"r²SCAN+rVV10": [8.6, 10.3, 11.4], "rev-vdW-DF2": [9.3, 10.9, 11.9], "optB88-vdW": [5.5, 7.8, 9.3], "HSE06-D3(BJ)": [7.0, 9.0, 10.3], "ωB97M-V": [7.8, 9.6, 10.8], "spread": [3.8, 3.1, 2.6]}}}, "fastest_reaction_by_r²SCAN+rVV10_at_250_C": {"equation": "O–H* + Ru(EtCp)₂ → O–Ru(EtCp)* + EtCpH", "doubts": ["Some of these results are doubtful; see the notes after them."], "sort": "exchange of its EtCp with the face's O–H", "lengths_at_its_top_Å": {"O–H, parting": 1.24, "H–C, forming": 1.35, "Ru–O, forming": 2.17}, "reaction_energy_with_the_by_product_in_the_gas_eV": {"r²SCAN+rVV10": 1.98, "rev-vdW-DF2": 1.89, "optB88-vdW": 1.57, "HSE06-D3(BJ)": 1.96, "ωB97M-V": 2.02, "spread": "0.45 eV (23%)"}, "desorption_barrier_of_the_by_product_eV": {"r²SCAN+rVV10": 1.73, "rev-vdW-DF2": 1.62, "optB88-vdW": 1.71, "HSE06-D3(BJ)": 1.57, "ωB97M-V": 1.57, "spread": "0.16 eV (9%)"}, "vibrations": "calculated", "log10_prefactor_per_second_at_250_C": 12.2, "notes_on_the_results": {"doubts": ["A stretch of its way has no located saddle, and a higher one may lie there."]}}}}, "inhibitor_on_the_clean_surfaces": {"Co(0001)": {"cell": "0.84 nm², 64 atoms before the gas, 3×3 k-points and 540 eV", "whole_molecule": {"held_by": "1 bond between its C and the face's Co and 3 bonds between its O and the face's Co", "shortest_distances_Å": {"its C to the face's Co": 1.99, "its O to the face's Co": 2.01}, "its_most_stretched_bond": "C–O, by 14%", "bader_charge_of_the_bound_molecule_e": -0.57, "binding_energy_eV": {"r²SCAN+rVV10": -1.34, "rev-vdW-DF2": -1.03, "optB88-vdW": -1.06, "spread": "0.31 eV (23%)"}, "vibrations": "calculated", "desorption": {"log10_prefactor_per_second_at_250_C": 18.0, "log10_rate_constant_per_second": {"r²SCAN+rVV10": [3.0, 5.9, 7.8], "rev-vdW-DF2": [6.7, 8.9, 10.4], "optB88-vdW": [6.4, 8.6, 10.1], "spread": [3.7, 3.0, 2.6]}}}, "fastest_reaction_by_r²SCAN+rVV10_at_250_C": {"equation": "butanal → C₄H₇O* + H*, by C–H scission", "doubts": ["Some of these results are doubtful; see the notes after them."], "sort": "scission of one of its C–H bonds", "lengths_at_its_top_Å": {"C–H, parting": 1.49}, "bader_charge_of_the_gas's_atoms_at_its_end_e": -0.95, "reaction_energy_eV": {"r²SCAN+rVV10": -1.61, "rev-vdW-DF2": -1.39, "optB88-vdW": -1.36, "spread": "0.25 eV (16%)"}, "vibrations": "calculated", "log10_prefactor_per_second_at_250_C": 13.0, "notes_on_the_results": {"doubts": ["By r²SCAN+rVV10 at 250 °C its H could return within a second, so its rate holds only if that H is carried off."]}}}, "SiOCH": {"cell": "1.45 nm², 109 atoms before the gas, 1×1 k-points and 540 eV", "whole_molecule": {"held_by": "1 hydrogen bond between its O and the face's H", "shortest_distances_Å": {"its O to the face's H": 1.72}, "bader_charge_of_the_bound_molecule_e": 0.03, "binding_energy_eV": {"r²SCAN+rVV10": -0.84, "rev-vdW-DF2": -0.8, "optB88-vdW": -1.0, "HSE06-D3(BJ)": -0.9, "ωB97M-V": -0.87, "spread": "0.20 eV (24%)"}, "vibrations": "calculated", "desorption": {"log10_prefactor_per_second_at_250_C": 17.4, "log10_rate_constant_per_second": {"r²SCAN+rVV10": [8.7, 10.3, 11.5], "rev-vdW-DF2": [9.2, 10.8, 11.8], "optB88-vdW": [6.7, 8.8, 10.1], "HSE06-D3(BJ)": [8.0, 9.8, 11.0], "ωB97M-V": [8.3, 10.1, 11.2], "spread": [2.5, 2.0, 1.7]}}}, "fastest_reaction_by_r²SCAN+rVV10_at_250_C": {"equation": "O–H* + butanal → O–(butanal·H)*", "sort": "addition of the face's O–H across its C=O bond", "lengths_at_its_top_Å": {"O–H, parting": 1.73, "H–O, forming": 1.01, "C–O, forming": 2.22}, "bader_charge_of_the_gas's_atoms_at_its_end_e": 0.02, "reaction_energy_eV": {"r²SCAN+rVV10": -0.83, "rev-vdW-DF2": -0.73, "optB88-vdW": -0.87, "HSE06-D3(BJ)": -0.9, "ωB97M-V": -0.85, "spread": "0.17 eV (20%)"}, "vibrations": "calculated", "log10_prefactor_per_second_at_250_C": 12.2}, "other_reactions": [{"equation": "butanal → C₄H₈O(CH₃)*, with what it took from the face in brackets", "r²SCAN+rVV10": {"reaction_energy_eV": -1.7}}]}}, "inhibitor_layers": {"Co(0001)": {"form": "a layer of C₄H₇O from butanal, held by C–Co and O–Co bonds (butanal → C₄H₇O* + ½ H₂)", "molecules_in_the_cell": 9, "molecules_per_nm2": 6.1, "height_Å": 6.1, "bonds_to_the_face": {"C–Co": {"for_each_molecule": 1.8, "mean_Å": 2.03}, "O–Co": {"for_each_molecule": 1.7, "mean_Å": 2.11}}, "share_of_the_face_hidden_from_above": 1.0, "widest_opening_from_above_Å": 0.0, "widest_opening_with_one_missing_Å": 2.5, "energy_of_adding_the_first_eV": {"r²SCAN+rVV10": -1.0, "rev-vdW-DF2": -0.88, "optB88-vdW": -0.9, "spread": "0.12 eV (12%)"}, "loss_by_heat": {"equation": "C₄H₇O* → C₃H₇* + CO*", "doubts": ["Some of these results are doubtful; see the notes after them."], "reaction_energy_eV": {"r²SCAN+rVV10": 0.63, "rev-vdW-DF2": 0.26, "optB88-vdW": 0.33, "spread": "0.37 eV (59%)"}, "vibrations": "calculated and estimated", "log10_rate_of_crossing_its_top_per_molecule_per_second": {"r²SCAN+rVV10": [0.0, 2.5, 4.3], "rev-vdW-DF2": [4.1, 5.9, 7.1], "optB88-vdW": [3.5, 5.4, 6.6], "spread": [4.1, 3.4, 2.8]}, "notes_on_the_results": {"doubts": ["By r²SCAN+rVV10 at 250 °C its product mostly falls back, so its rate of crossing is an upper limit on its decomposing by this path.", "In C₄H₇O* → C₃H₇* + CO* nothing was followed to the gas. Its products lie where the path ended, which may be far above their lowest places. So the molecule may decompose nearly as fast as it crosses that top."]}}, "loss_by_H₂": {"equation": "C₄H₇O* + H₂ → butanal + H*", "doubts": ["Some of these results are doubtful; see the notes after them."], "reaction_energy_with_the_by_product_in_the_gas_eV": {"r²SCAN+rVV10": 0.49, "rev-vdW-DF2": 0.03, "optB88-vdW": 0.24, "spread": "0.46 eV (94%)"}, "the_same_with_the_product_settled_to_a_lower_form_which_the_rates_do_not_use_eV": {"r²SCAN+rVV10": 0.29, "rev-vdW-DF2": -0.01, "optB88-vdW": 0.2, "spread": "0.30 eV (103%)"}, "vibrations": "calculated", "log10_rate_per_molecule_per_second": {"r²SCAN+rVV10": [-2.4, -1.3, -0.6], "rev-vdW-DF2": [2.1, 2.4, 2.5], "optB88-vdW": [0.8, 1.3, 1.6], "spread": [4.5, 3.7, 3.1]}, "notes_on_the_results": {"doubts": ["Bonds changed as its surface was relaxed, so that may differ from its description.", "Its saddle is that of one stage of the reaction, and wasn't joined to the reactants and the product, so a higher one may lie on the way.", "This is of H₂'s binding. No bound state of the whole molecule was found.", "The layer is crowded, in that its weakest molecule gains 0.4 eV less than a lone one in r²SCAN+rVV10. Any one molecule's loss can relieve that, so a fast loss may only thin the layer."]}}}, "SiOCH": {"no_layer": "No layer was built, since by r²SCAN+rVV10 the whole molecule leaves within a second even at 100 °C, and no reaction that was found would leave a lasting product within an hour at 1 kPa and up to 400 °C."}}, "precursor_on_a_full_layer": {"Co(0001)": {"note": "These take the layer as given, though r²SCAN+rVV10 doesn't show it to stay at 150 or 250 or 350 °C.", "cell": "1.47 nm², with 220 atoms in the slab and its layer, 2×2 k-points and a cutoff of 540 eV", "whole_molecule": {"held_by": "no bond or hydrogen bond, going by distances", "shortest_distances_Å": {"its H to an inhibitor's H": 2.27}, "height_of_its_Ru_above_the_undisturbed_layer's_highest_heavy_atom_Å": 3.7, "bader_charge_of_the_bound_molecule_e": 0.0, "binding_energy_eV": {"r²SCAN+rVV10": -0.51, "rev-vdW-DF2": -0.45, "optB88-vdW": -0.68, "spread": "0.23 eV (45%)"}, "vibrations": "estimated", "desorption": {"log10_rate_constant_per_second": {"r²SCAN+rVV10": ["at once", "at once", "at once"], "rev-vdW-DF2": ["at once", "at once", "at once"], "optB88-vdW": [11.5, 12.8, "at once"]}}}}}, "precursor_on_a_layer_with_one_molecule_missing": {"Co(0001)": {"note": "These take the layer as given, though r²SCAN+rVV10 doesn't show it to stay at 150 or 250 or 350 °C.", "cell": "1.47 nm², with 208 atoms in the slab and its layer, 2×2 k-points and a cutoff of 540 eV", "whole_molecule": {"held_by": "no bond or hydrogen bond, going by distances", "shortest_distances_Å": {"its C to an inhibitor's H": 2.65}, "height_of_its_Ru_above_the_undisturbed_layer's_highest_heavy_atom_Å": 3.1, "bader_charge_of_the_bound_molecule_e": 0.01, "binding_energy_eV": {"r²SCAN+rVV10": -0.63, "optB88-vdW": -0.89}, "vibrations": "estimated", "desorption": {"log10_rate_constant_per_second": {"r²SCAN+rVV10": [12.1, "at once", "at once"], "rev-vdW-DF2": [12.3, "at once", "at once"], "optB88-vdW": [9.0, 10.8, 12.0], "spread": [3.3, null, null]}}}, "fastest_reaction_by_r²SCAN+rVV10_at_250_C": {"equation": "Ru(EtCp)₂ → C₁₄H₁₇Ru* + H*, by C–H scission", "doubts": ["Some of these results are doubtful; see the notes after them."], "sort": "scission of one of its C–H bonds", "lengths_at_its_top_Å": {"C–H, parting": 1.73}, "reaction_energy_eV": {"r²SCAN+rVV10": 0.64, "rev-vdW-DF2": 0.96, "optB88-vdW": 0.68, "spread": "0.32 eV (50%)"}, "vibrations": "estimated", "log10_prefactor_per_second_at_250_C": 12.6, "notes_on_the_results": {"doubts": ["By r²SCAN+rVV10 at 250 °C its H could return within a second, so its rate holds only if that H is carried off.", "The search met a form of the layer that lies 0.16 eV below the one that it was given, and its energies count from that."]}}, "notes_on_the_results": {"doubts": ["The search met a form of the layer that lies 0.16 eV below the one that it was given, and its energies count from that.", "The search took the layer to a still lower form. Relaxed alone in r²SCAN+rVV10, it lies 0.12 eV lower for the bound precursor, and that energy counts from it. No barrier to the layer's change was calculated."]}}}, "comparison": {"about": "These are calculated steps on ideal slabs, and no forecast of whether or where a film grows, even where the methods agree. A rule that we built on such steps called 22 of 50 published cases of selective deposition rightly (44%), where always saying “no selectivity” gets 25. What follows comes from the same states as the rates above. The precursor's uptake is how often an empty site gains it for at least a second. Where the bound molecule stays that long, every collision is assumed to count, less any that a calculated saddle before that state turns back. Otherwise it's the collisions times the chance of its likeliest reaction that leaves its central atom there. It has a range where a product can fall back or carry that atom off, or where the whole molecule, if it ignored its neighbours, would fill most sites but leaves within a second, as the further step that uses that state up takes a second or no time. Where r²SCAN+rVV10 has a by-product leave within that second, its calculated exit is the further step, and gives no range. By our own criterion the inhibitor stays where a lone molecule takes the layer's form within 100 s at 100 Pa, and then can't return to the gas within a second. A form that loses an H to a metal, or an acidic one to a bare metallic nitride's N or a metal's adsorbed O (whose hop to the metal is assumed), stays instead unless it's over 0.2 eV uphill in free energy, with that H adsorbed or gone as H₂ at 0.1 Pa, and always where we lack the H's energy. The layer is then taken to be complete, unless heat removes one of its molecules, or takes one over the top of a scission on a metal (other than a β hydrogen's), within a second, which may only thin it, and the precursor then has no rate. Nor has it where a form that wouldn't last crosses such a top, or loses one of two fragments other than H, sooner than it returns to the gas. Otherwise, where no form stays the surface is taken to be clean, though a few molecules may still break there, and where only another form does, whose layer wasn't calculated, the precursor has no rate. A layer is full by our own cut-off on what a further molecule gains, and a missing molecule's site is as it was before the inhibitor came. Further bonds, cross-links and reactions of a molecule's leftover ligands are left out, and only a few sorts of loss were searched. A form that has given off a by-product is assumed not to return, though on a hydroxylated oxide it might, by taking a neighbouring OH's proton.", "the_inhibitor's_fate": {"Co(0001)": {"r²SCAN+rVV10": ["thins or decomposes", "thins or decomposes", "thins or decomposes"], "rev-vdW-DF2": ["thins or decomposes", "thins or decomposes", "thins or decomposes"], "optB88-vdW": ["thins or decomposes", "thins or decomposes", "thins or decomposes"]}, "SiOCH": {"r²SCAN+rVV10": ["reacts too slowly to stay", "reacts too slowly to stay", "reacts too slowly to stay"], "rev-vdW-DF2": ["reacts too slowly to stay", "reacts too slowly to stay", "reacts too slowly to stay"], "optB88-vdW": ["reacts too slowly to stay", "reacts too slowly to stay", "reacts too slowly to stay"], "HSE06-D3(BJ)": ["reacts too slowly to stay", "reacts too slowly to stay", "reacts too slowly to stay"], "ωB97M-V": ["reacts too slowly to stay", "reacts too slowly to stay", "reacts too slowly to stay"]}}, "log10_of_the_precursor's_uptake_on_Co(0001)_over_that_on_SiOCH": {"without the inhibitor": {"r²SCAN+rVV10": ["18.8 to 22.8", 18.6, 15.3], "rev-vdW-DF2": ["18.7 to 21.6"], "optB88-vdW": ["14.3 to 18.0", 14.1, 11.1]}}, "at_250_C": {"the inhibitor": "By r²SCAN+rVV10, on Co(0001) the inhibitor thins or decomposes, and on SiOCH it reacts too slowly to stay. On Co(0001) the layer's form lasts only if the H that it loses is carried off. On Co(0001) heat breaks up a better-held molecule of the layer in very roughly 10^-3 s (C₄H₇O* → C₃H₇* + CO*, +0.6 eV), though its fragments may rejoin. What that leaves can differ from the calculated gap. On Co(0001) H₂ removes a better-held molecule of the layer in very roughly 10^1 s (C₄H₇O* + H₂ → butanal + H*, +0.5 eV), which may only thin it, as it's crowded. What that leaves can differ from the calculated gap.", "without the inhibitor": "By r²SCAN+rVV10, on Co(0001) the precursor is taken up by reacting (Ru(EtCp)₂ → Ru(EtCp)* + EtCp*), at about 10^4 s⁻¹. On Co(0001) part of that reaction's way has no calculated top, so the rate may be too high. On SiOCH the precursor is taken up by reacting (O–H* + Ru(EtCp)₂ → O–Ru(EtCp)* + EtCpH), at under 10^-10 s⁻¹. On SiOCH part of that reaction's way has no calculated top, so the rate may be too high. Its calculated uptake is at least tenfold faster on Co(0001) by all 3 methods."}}, "run_times": {"about": "Measured hours of all the calculations that this pair draws on, most of which other records share. A card is a GPU.", "programs": ["dft", "dft", "PET-MAD-S 1.6.0", "PET-OMat-S 1.0.0", "simple-dftd3 1.7"], "r²SCAN+rVV10": {"core_hours": 3633.78, "card_hours": 1.53}, "rev-vdW-DF2": {"core_hours": 164.94}, "optB88-vdW": {"core_hours": 182.57}, "HSE06-D3(BJ)": {"core_hours": 0.17, "card_hours": 0.06}, "ωB97M-V": {"core_hours": 0.41, "card_hours": 0.14}, "searches, and other runs": {"core_hours": 820.19, "card_hours": 0.18}}}